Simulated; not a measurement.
{"formula": "TaFeRhZn", "space_group": "F-43m", "property": "optical response and colour of a metal", "method": {"name": "r²SCAN", "program": "dft", "known_error": "In our tests on 21 metals, its reflectance near 633 nm missed the measured one by 4 percentage points in the median, but by 19 to 28 in copper, TiN and AuAl₂, and in an earlier test by 38 in VN."}, "notes": ["The spectrum is that of independent particles, without local fields or spin–orbit coupling. The free electrons' damping isn't calculated, but taken as 0.1 eV. The transitions between bands are smeared by 0.1 eV, and their lifetimes, which would smooth peaks and dips, are left out.", "A reflectance is a flat surface's at normal incidence, and the colour is that of its mirror reflection in daylight. They and ε are means over polarisations. The film is free-standing and has that mean ε, and the sunlight is AM1.5G. The sphere is far smaller than the wavelength, and a value for a range is a mean over photon energy. The dip is the lowest clear local minimum from 390 to 750 nm, and its place is only rough.", "These are the figures of the magnetic order that is given, and can change much with that order. The plasma energy and colour can be far off if the moments are false. Its magnetic order, with its orbitals, has less symmetry than the structure, and so adds to any difference between polarisations. Domains, or warmth, would average that part out.", "The lowest plasmon is taken as the first energy at which ε₁ rises through zero with an ε₂ under 2, or under 5 if that zero is sharp. The strongest peak of energy loss can lie far higher. Over 8 eV ε₁ often grazes zero, so the plasmon can be many eV wide, and another zero could have counted. Its energy hasn't been tested against measurement.", "The remaining notes are on the crystal's structure and ground state.", "r²SCAN puts the magnetic metals Cr, Fe and Co too low in energy beside many of their compounds, so one that has been made can seem unstable, most of all where that element is among its competing phases.", "r²SCAN can give a metal moments that are too large, or that the real one lacks, and can choose the wrong order."], "caution": "The crystal's structure or ground state is in some doubt; see the notes after the results.", "values": {"unscreened_plasma_energy_of_free_electrons_eV": 2.27, "lowest_plasmon_eV": 16.25, "interband_onset_eV": null, "reflectance_percent": {"450 nm": 51, "550 nm": 49, "633 nm": 51, "650 nm": 51}, "permittivity_at_633_nm": {"ε1": 8.1, "ε2": 22}, "dip_in_reflectance": {"wavelength_nm": 510, "reflectance_percent": 47}, "interband_ε2": {"0.5 eV": 65, "0.75 eV": 41, "1 eV": 32, "1.25 eV": 27, "1.5 eV": 24, "2 eV": 22, "3 eV": 22, "5 eV": 11}, "colour_CIELAB": {"L*": 76, "a*": 3, "b*": -1, "C*": 3}, "sunlight_absorbed_by_an_opaque_piece_percent": 46, "daylight_through_a_10_nm_film_percent": 22, "width_of_hyperbolic_range_eV": null, "absorption_of_a_small_sphere_in_water_um2_per_um3": {"400 to 700 nm": 9.9, "700 to 1350 nm": 4.9}, "mean_interband_ε2_from_800_to_2500_nm": 35}, "structure": {"cell": {"a": 6.065}, "sites": [["Ta", "4a", 0, 0, 0], ["Fe", "4c", 0.25, 0.25, 0.25], ["Rh", "4d", 0.75, 0.75, 0.75], ["Zn", "4b", 0.5, 0.5, 0.5]], "relaxed_in": "r²SCAN", "starting_structure": "a calculated one from the Open Quantum Materials Database"}, "ground_state": {"method": "r²SCAN", "program": "dft", "energy_above_hull_meV_per_atom": 98, "magnetic_order": "antiferromagnetic"}, "notes_on_the_results": {"notes": ["The free electrons' plasma energy is 2.27 eV (2.3 along a, 2.3 along b and 2.1 along c). The mean ε₁ first rises through zero at 0.87 eV, but with an ε₂ of 35 that is too damped to count as a plasmon. The lowest zero that is sharp, or has little loss, is the plasmon at 16.25 eV.", "The mean ε₂ of the transitions between bands is already over 1 at 0.3 eV, the lowest energy that is looked at, so no onset is given. A clear window, in which it stays under 1 just above the plasmon, is looked for only where the plasmon lies under 5 eV.", "The absorption of a small sphere of it in water has no strong, clear peak between 0.5 and 5 eV, but rises to 49 μm² per μm³ by 5 eV. The sphere's plasmon needs ε₁ near −3.5 and a small ε₂.", "From 3.34 eV to 3.79 eV, ε₁ is negative for one polarisation and positive for another, and that is the widest of several such stretches. But to count as hyperbolic it has to be larger in size than ε₂ in both, and no such range is 0.05 eV wide. Within that stretch it comes nearest at 3.46 eV, where ε is −1.4 + 21i along c and 1.3 + 21i along b.", "The order of its spins splits polarisations that the structure makes alike, so its contrast between polarisations and any hyperbolic range may owe something to that order, and aren't given as values.", "The remaining notes are on the crystal's structure and ground state.", "In its magnetic order, a distortion strains the crystal by up to 1.1%, which is averaged out in the structure that is given."]}, "run_times": {"this_property": ["r²SCAN single point with independent-particle optics (8 atoms, 768 k-points, 384-point k-mesh for the optics, 125 bands, k·p interpolation between the k-points, spin-polarised): 3.5 min on 4 vCPUs (AMD EPYC)."]}}